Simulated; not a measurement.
{"formula": "Cs2K3CuAs2", "space_group": "P6_3/mmc", "property": "band gap under pressure", "method": {"name": "r²SCAN+rVV10, from cells of slightly less and more volume with the shape and atoms relaxed, at 0 K", "program": "dft", "known_error": "In our tests of r²SCAN on nine mostly stiff crystals without moments, the gap's dE/d ln V was on average 1.0 eV from the measured one and its dE/dP 7 meV per GPa, though a soft crystal's error per GPa can be many times that."}, "caution": "Some of these results are doubtful; see the notes after them.", "values": {"gap_slope_with_pressure_meV_per_GPa": 104, "gap_slope_with_log_volume_eV": -1.88, "least_direct_gap_slope_with_log_volume_eV": -2.45, "hydrostatic_bulk_modulus_GPa": 18.0}, "structure": {"cell": {"a": 5.764, "c": 20.031}, "sites": [["Cs", "4f", "1/3", "2/3", 0.0506], ["K", "2c", "1/3", "2/3", 0.25], ["K", "4e", 0, 0, 0.1564], ["Cu", "2d", "1/3", "2/3", 0.75], ["As", "4f", "1/3", "2/3", 0.6354]], "relaxed_in": "r²SCAN+rVV10", "starting_structure": "a calculated one, made by putting other elements into a structure from the Materials Project or the Crystallography Open Database and relaxing it with the learned potential PET-OMat"}, "ground_state": {"method": "r²SCAN+rVV10", "program": "dft", "energy_above_hull_meV_per_atom": 10, "band_gap_eV": 0.45, "magnetic_order": "none"}, "notes_on_the_results": {"notes": ["With 2% less and more volume (steps of 0.02 in ln V), and the shape and atoms relaxed, the pressure changes by +0.38 and −0.34 GPa, which is a bulk modulus of 18.0 GPa. Each 1% of volume changes a by 0.33% and c by 0.34%.", "The r²SCAN+rVV10 gap changes by +38 meV when squeezed and by −38 meV when stretched, so dE/d ln V is −1.88 eV and dE/dP is 104.2 meV per GPa.", "The least direct gap changes by +50 meV when squeezed and by −49 meV when stretched, so its dE/d ln V is −2.45 eV and its dE/dP is 136.0 meV per GPa.", "In this method a strain lowers the structure's energy, so it is mechanically unstable, and these results are for it with its symmetry kept.", "The remaining notes are on the crystal's structure and ground state.", "In r²SCAN+rVV10, a gap as narrow as this crystal's is often half the real one, or less."]}, "run_times": {"this_property": ["r²SCAN+rVV10 relaxation in a fixed cell, 5 runs (16 atoms, 98 k-points): from 9 s (1 step) to 27 s (4 steps) on 16 vCPUs (Intel Xeon), summing to 99 s.", "r²SCAN+rVV10 single point with band energies, 3 runs (16 atoms, bands at 21 k-points): from 13 s (54 k-points) to 16 s (72 k-points) on 16 vCPUs (Intel Xeon), summing to 45 s.", "Together these used 38 vCPU-minutes."]}}